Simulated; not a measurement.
{"material": "Pnma Co₂Si(100) on I-42d CuAlSe₂(101)", "family": "metals on semiconductors and insulators", "design": {"substrate": "CuAlSe2", "film": "Co2Si", "fit": 1}, "method": "One abrupt interface between two stoichiometric slabs in vacuum, at 0 K, with the film strained to the substrate. Indices are on the axes of each space group's standard setting. Each crystal was relaxed beforehand in r²SCAN+rVV10 in VASP. The learned potential PET-MAD ranked its faces and endings, and with D3 chose the arrangement, and but for magnetic metals and some other magnets set the film's thinning and inner displacements and each slab's far face, which DFT holds as they are. r²SCAN+rVV10 in our DFT code (PAW, 480 eV, dipole correction) relaxed up to 6 Å on each side of the interface, and the same atoms of each slab alone, for up to three pairs of endings. The values are those of the pair with the highest work of separation less the cost of its two cuts, which is the potential's less what the bare slabs gain in DFT. Band edges are those of the unstrained bulk crystals in HSE06, plus any spin–orbit shift from r²SCAN in VASP, lined up by the atoms' potentials in each slab's middle, and followed to the interface along any field there.", "check_against_measurements": {"summary": "The barriers were compared with published measurements on 249 pairs, whatever face was measured and with a pair's two barriers related by its measured gap, and were 0.45 eV off for electrons and 0.53 for holes (root mean square), with the largest misses on wide gaps. Their differences between two substrates under one metal beat predicting none, though for electrons only narrowly without the gaps of over 5 eV, but those between two metals on one substrate didn't: they were 0.44 eV off against 0.38, though 70% of those measured at 0.2 eV or more had the right sign. The works were compared with those of 62 pairs, mostly from liquid drops on ceramics or glass and then raised by 28% (the median by which the solid metals' calculated surface energies exceed their liquids' measured surface tensions), and were 0.76 J/m² too high on average, most of all on nitrides, SiC and diamond, and their differences were worse than predicting none (1.04 against 0.54 J/m²). The dipole is unchecked. Where two metals' barriers were calculated to differ by 0.65 eV or more, the measured difference was typically a third of that, so a ranking of metals is the calculation's, and may not hold in real contacts. The 25 electron barriers that were calculated at 0.6 eV or less, with 1.5 eV or more for holes, were 0.5 eV too low on average. About a fifth of the library was added after this comparison: most of its magnets, ordered alloys and semimetals, every crystal of over 24 atoms, and those with Pr, Nd or a noble gas. Eleven electron barriers with those metals, seven of them Cr's, were then 0.77 eV off, or 0.43 without Cr on BN, which was 2.2 eV too low. Three more were stopped unfinished.", "properties": {"electron barrier": {"bar": "missed, with an error in a change of substrate of 0.63 eV, against a bar of 0.40 and 1.31 for predicting no change", "least_change_taken_as_resolved": "0.65 eV"}, "hole barrier": {"bar": "missed, with an error in a change of substrate of 0.80 eV, against a bar of 0.40 and 1.71 for predicting no change", "least_change_taken_as_resolved": "0.8 eV"}}, "failed": {"a barrier's change between two metals on one substrate": "an error of 0.44 eV, against a bar of 0.40 and 0.38 for predicting no change", "work of separation": "an error in a change of 1.04 J/m², against a bar of 0.45 and 0.54 for predicting no change"}}, "known_limit": "Against measurements of liquid metals on crystals with a gap, this method's works of separation did worse than predicting no change. They are those of ideal, clean faces, and can be many times the measured ones, above all on diamond, SiC and nitrides. Our DFT code often warns that a k-mesh, which is shifted off Γ, lacks the crystal's symmetry. For 107 bulk crystals with that warning, the HSE06 gaps were within 0.1 eV of VASP's. Its effect on the slabs is untested.", "warnings": ["Co₂Si is taken to have no magnetic order, and so has no spin here, whether or not r²SCAN would give it a moment.", "Nothing tests how far the two crystals would react in time, or whether this interface could be grown. Other faces, endings or oxygen contents can give very different values."], "caution": "Some of these results are doubtful; see the notes after them.", "substrate": {"formula": "CuAlSe2", "space_group": "I-42d", "lattice_lengths_A": [5.575, 5.575, 11.013], "face": "(101)", "cells_in_the_ending": 1, "outer_planes_before_relaxing": "Se, Al at 0.6 Å, Se at 1.2 Å, Al at 1.9 Å", "on_the_relaxed_bare_face": "each element's outermost atom lies at a depth of 0.0 Å for Se, 1.3 Å for Al and 3.0 Å for Cu", "hse06_gap_eV": 2.31, "r2scan_rvv10_gap_without_spin_orbit_coupling_eV": 1.52, "spin_orbit_coupling_included": true, "bare_ionisation_energy_eV": 6.06, "bare_electron_affinity_eV": 3.75}, "film": {"formula": "Co2Si", "space_group": "Pnma", "lattice_lengths_A": [4.798, 3.659, 6.982], "face": "(100)", "cells_in_the_ending": 1, "outer_planes_before_relaxing": "Co, Co at 0.4 Å, CoSi at 1.1 Å, CoSi at 1.7 Å", "on_the_relaxed_bare_face": "each element's outermost atom lies at a depth of 0.0 Å for Co and 0.7 Å for Si", "note": "The lattice lengths are the unstrained crystal's, and the bare levels the strained film's.", "bare_work_function_eV": 4.09}, "fit": "4 cells of Co₂Si(100) on 3 of CuAlSe₂(101), with [001] along [11-1], in 103.2 Å² and 240 atoms; the film is strained by +4.2% and −3.0% in the plane and −0.2% along its normal", "values": {"electron_barrier_eV": 1.34, "hole_barrier_eV": 0.97, "work_of_separation_J_per_m2": 1.96, "shortest_distance_across_A": 2.24, "interface_dipole_eV": -1.0}, "standard_errors": {"work_of_separation_J_per_m2": 0.02, "electron_barrier_eV": 0.03, "hole_barrier_eV": 0.03, "interface_dipole_eV": 0.14, "shortest_distance_across_A": 0.01}, "definitions": {"electron_barrier_eV": "The substrate's conduction edge less the Fermi level.", "hole_barrier_eV": "The Fermi level less the substrate's valence edge.", "work_of_separation_J_per_m2": "The energy to part the interface into two relaxed slabs, with the film still strained.", "shortest_distance_across_A": "The shortest distance between an atom of the substrate and one of the film.", "interface_dipole_eV": "How far joining raises the film's levels against the substrate's, from where a common vacuum level puts them.", "standard_errors": "Rough allowances for tied endings, a field in a slab, charge in r²SCAN's bands or a semimetal's gap on the k-mesh. They aren't statistical, and leave out the method's own error."}, "search": ["the learned potential PET-MAD, with D3's dispersion, relaxed 96 placings of 6 pairs of endings, and has a work of separation of 2.06 J/m² for this one", "CuAlSe₂ ends, before relaxing and in one cell of its face, in Se, Al at 0.6 Å, Se at 1.2 Å, Al at 1.9 Å", "Co₂Si ends, before relaxing and in one cell of its face, in Co, Co at 0.4 Å, CoSi at 1.1 Å, CoSi at 1.7 Å"], "other_endings": ["in the same DFT with CuAlSe₂ ending in Cu, Se at 0.6 Å, Cu at 1.2 Å, Se at 1.9 Å, which ranks 0.04 J/m² behind: electron barrier 1.27 eV, hole barrier 1.04 eV, dipole −0.72 eV and work of separation 1.92 J/m², with a bare ionisation energy of 5.85 eV for CuAlSe₂ and Co–Se nearest across (its joined cell's furthest atom, of Cu, moved 1.73 Å; less sure, for a rearranged joined cell and the start of a reaction or of mixing)", "in the same DFT with CuAlSe₂ ending in Cu, Se at 0.6 Å, Cu at 1.2 Å, Se at 1.9 Å and Co₂Si ending in Co, CoSi at 0.7 Å, CoSi at 1.3 Å, Co at 2.0 Å, which ranks 0.32 J/m² behind: electron barrier 1.16 eV, hole barrier 1.15 eV, dipole −0.24 eV and work of separation 1.59 J/m², with a bare ionisation energy of 5.85 eV for CuAlSe₂, a bare work function of 4.46 eV for Co₂Si and Si–Cu nearest across (its joined cell's furthest atom, of Cu, moved 1.68 Å; less sure, for a rearranged joined cell and the start of a reaction or of mixing)", "another pair of endings ties with the first, in this ranking or in the potential's alone, so its values could have come first"], "bonding": "shortest distance across 2.24 Å (Co–Se, the film's atom first); contacts within 1.17 times their covalent radii and 0.7 Å of both atoms' shortest: Co–Se 16.5 per nm² at 2.24–2.69 Å, Co–Al 13.6 per nm² at 2.30–2.76 Å, Si–Al 1.0 per nm² at 2.55 Å", "structure": {"cell_A": [[-2.788, 6.172, 0.0], [-13.938, -6.172, 0.0], [0.0, 0.0, 50.4]], "symbols": "Cu Se Cu Se Al Se Al Se Cu Se Cu Se Al Se Al Se Cu Se Cu Se Al Se Al Se Cu Se Cu Se Al Se Al Se Cu Se Cu Se Al Se Al Se Cu Se Cu Se Al Se Al Se Cu Se Cu Se Al Se Al Se Cu Se Cu Se Al Se Al Se Cu Se Cu Se Al Se Al Se Cu Se Cu Se Al Se Al Se Cu Se Cu Se Al Se Al Se Cu Se Cu Se Al Se Al Se Cu Se Cu Se Al Se Al Se Cu Se Cu Se Al Se Al Se Cu Se Cu Se Al Se Al Se Co Si Si Co Co Co Co Si Si Co Co Co Co Si Si Co Co Co Co Si Si Co Co Co Co Si Si Co Co Co Co Si Si Co Co Co Co Si Si Co Co Co Co Si Si Co Co Co Co Si Si Co Co Co Co Si Si Co Co Co Co Si Si Co Co Co Co Si Si Co Co Co Co Si Si Co Co Co Co Si Si Co Co Co Co Si Si Co Co Co Co Si Si Co Co Co Co Si Si Co Co Co Co Si Si Co Co Co Co Si Si Co Co Co Co Si Si Co Co Co", "substrate_atoms": 120, "positions_from_the_learned_potential_A": [[-5.69, 0.36, 8.27], [-7.35, 1.66, 7.48], [-5.92, 2.91, 8.82], [-4.05, -0.96, 9.11], [-8.26, 1.02, 9.56], [-9.69, 2.84, 10.32], [-5.57, -1.41, 10.91], [-6.97, 0.42, 11.53], [-5.58, 2.28, 12.15], [-6.98, 4.13, 12.78], [-2.79, -0.19, 13.4], [-9.76, 1.68, 14.03], [-8.36, 3.53, 14.64], [-4.17, 5.39, 15.26], [-5.58, 1.07, 15.89], [-6.97, 2.93, 16.5], [-5.58, 4.79, 17.13], [-9.77, 0.47, 17.75], [-8.36, 2.33, 18.37], [-4.18, 4.2, 19.01], [-5.58, -0.12, 19.62], [-6.96, 1.73, 20.24], [-5.58, 3.59, 20.86], [-4.18, -0.73, 21.47], [-8.36, 1.14, 22.1], [-9.77, 2.99, 22.73], [-5.58, -1.32, 23.35], [-6.97, 0.54, 23.98], [-5.58, 2.39, 24.59], [-6.96, 4.25, 25.21], [-2.79, -0.06, 25.83], [-9.74, 1.78, 26.44], [-8.35, 3.64, 27.11], [-1.51, -0.54, 27.75], [-5.46, 1.06, 28.14], [-6.74, 2.94, 28.78], [-3.0, -1.23, 29.63], [-9.73, 0.63, 30.14], [-6.45, 1.97, 31.1], [-3.76, 4.5, 30.8], [-14.05, -5.81, 8.27], [-1.77, 1.66, 7.48], [-14.28, -3.26, 8.82], [-15.2, -0.96, 9.11], [-2.69, 1.02, 9.56], [-4.12, 2.84, 10.32], [-2.78, 4.76, 10.91], [-1.4, 0.42, 11.53], [-13.94, -3.9, 12.15], [-15.34, -2.04, 12.78], [-13.94, -0.19, 13.4], [-4.18, 1.68, 14.03], [-2.79, 3.53, 14.64], [-12.53, -0.78, 15.26], [-13.94, -5.1, 15.89], [-1.39, 2.93, 16.5], [-13.94, -1.38, 17.13], [-4.19, 0.47, 17.75], [-2.79, 2.33, 18.37], [-12.54, -1.98, 19.01], [-2.79, 6.05, 19.62], [-1.38, 1.73, 20.24], [-13.94, -2.58, 20.86], [-15.33, -0.73, 21.47], [-2.79, 1.14, 22.1], [-4.19, 2.99, 22.73], [-2.79, 4.85, 23.35], [-1.39, 0.54, 23.98], [-13.94, -3.78, 24.59], [-15.32, -1.92, 25.21], [-13.94, -0.06, 25.83], [-4.12, 1.83, 26.37], [-2.94, 3.82, 27.03], [-12.72, -0.61, 27.85], [-13.94, -4.95, 28.41], [-1.41, 3.1, 28.71], [-14.21, -1.31, 29.85], [-4.22, 0.9, 30.22], [-1.65, 2.59, 31.06], [-11.98, -2.0, 31.02], [-11.27, 0.36, 8.27], [-12.92, 1.66, 7.48], [-8.7, -3.26, 8.82], [-9.63, -0.96, 9.11], [-13.84, 1.02, 9.56], [-12.48, -3.33, 10.32], [-11.14, -1.41, 10.91], [-12.55, 0.42, 11.53], [-11.15, 2.28, 12.15], [-9.77, -2.04, 12.78], [-8.36, -0.19, 13.4], [-12.54, -4.49, 14.03], [-11.15, -2.64, 14.64], [-6.96, -0.78, 15.26], [-11.15, 1.07, 15.89], [-9.76, -3.25, 16.5], [-8.36, -1.38, 17.13], [-15.34, 0.47, 17.75], [-11.15, -3.84, 18.37], [-6.97, -1.98, 19.01], [-11.15, -0.12, 19.62], [-12.53, 1.73, 20.24], [-8.36, -2.58, 20.86], [-9.76, -0.73, 21.47], [-13.94, 1.14, 22.1], [-12.56, -3.18, 22.73], [-11.15, -1.32, 23.35], [-12.54, 0.54, 23.98], [-11.15, 2.39, 24.59], [-9.75, -1.92, 25.21], [-8.36, -0.06, 25.83], [-12.57, -4.4, 26.46], [-11.4, -2.38, 26.97], [-6.97, -0.69, 27.71], [-11.21, 1.2, 28.29], [-9.69, -2.97, 28.55], [-8.36, -1.27, 29.66], [-12.59, -5.38, 30.4], [-9.14, -3.82, 30.69], [-5.98, -2.16, 30.72], [-8.57, -0.61, 42.92], [-9.5, 1.43, 42.77], [-9.84, -2.43, 42.41], [-11.69, 1.66, 42.14], [-10.74, -0.43, 41.68], [-7.72, -2.5, 41.45], [-9.56, 1.57, 40.55], [-8.61, -0.52, 40.61], [-11.76, 1.83, 39.95], [-9.91, -2.28, 40.0], [-10.87, -0.16, 39.25], [-7.58, -2.81, 38.97], [-8.55, -0.68, 38.31], [-9.48, 1.38, 38.15], [-9.82, -2.49, 37.7], [-11.68, 1.64, 37.57], [-10.73, -0.51, 36.9], [-7.73, -2.48, 36.62], [-9.55, 1.56, 35.86], [-8.62, -0.5, 35.99], [-11.76, 1.84, 35.3], [-9.93, -2.28, 35.29], [-10.93, -0.14, 34.51], [-7.56, -2.8, 34.23], [-8.63, -0.68, 33.81], [-9.53, 1.42, 33.39], [-9.81, -2.54, 33.07], [-11.7, 1.64, 32.88], [-10.45, -0.52, 32.07], [-7.96, -2.0, 31.86], [-12.06, -2.15, 42.92], [-12.98, -0.12, 42.77], [-13.33, -3.98, 42.41], [-15.17, 0.11, 42.14], [-14.23, -1.97, 41.68], [-11.2, -4.05, 41.45], [-13.04, 0.03, 40.55], [-12.1, -2.06, 40.61], [-15.25, 0.29, 39.95], [-13.4, -3.82, 40.0], [-14.36, -1.7, 39.25], [-11.06, -4.35, 38.97], [-12.03, -2.23, 38.31], [-12.96, -0.17, 38.15], [-13.31, -4.03, 37.7], [-15.17, 0.1, 37.57], [-14.2, -2.06, 36.9], [-11.25, -3.98, 36.62], [-13.07, 0.05, 35.91], [-12.13, -2.0, 35.8], [-15.26, 0.3, 35.29], [-13.4, -3.8, 35.25], [-14.36, -1.66, 34.5], [-11.07, -4.36, 34.25], [-11.99, -2.2, 33.52], [-12.94, -0.14, 33.29], [-13.32, -4.07, 33.04], [-15.11, 0.07, 32.83], [-14.02, -2.06, 32.15], [-11.3, -4.04, 31.86], [-1.6, 2.48, 42.92], [-2.53, 4.51, 42.77], [-2.87, 0.65, 42.41], [-4.72, 4.74, 42.14], [-3.77, 2.66, 41.68], [-0.75, 0.58, 41.45], [-2.59, 4.66, 40.55], [-1.64, 2.57, 40.61], [-4.8, 4.91, 39.95], [-2.94, 0.81, 40.0], [-3.9, 2.93, 39.25], [-0.61, 0.28, 38.97], [-1.58, 2.4, 38.31], [-2.51, 4.46, 38.15], [-2.85, 0.6, 37.7], [-4.71, 4.73, 37.57], [-3.73, 2.57, 36.88], [-0.8, 0.66, 36.6], [-2.6, 4.68, 35.9], [-1.67, 2.64, 35.75], [-4.81, 4.93, 35.3], [-2.93, 0.83, 35.17], [-3.89, 2.98, 34.46], [-0.59, 0.29, 34.22], [-1.58, 2.42, 33.43], [-2.48, 4.49, 33.39], [-2.85, 0.66, 32.88], [-4.74, 4.8, 32.86], [-4.03, 2.49, 32.01], [-0.62, 0.49, 31.82], [-5.09, 0.94, 42.92], [-6.01, 2.97, 42.77], [-6.36, -0.89, 42.41], [-8.2, 3.2, 42.14], [-7.26, 1.11, 41.68], [-4.23, -0.96, 41.45], [-6.08, 3.11, 40.55], [-5.13, 1.02, 40.61], [-8.28, 3.37, 39.95], [-6.43, -0.74, 40.0], [-7.39, 1.39, 39.25], [-4.09, -1.27, 38.97], [-5.06, 0.86, 38.31], [-5.99, 2.92, 38.15], [-6.34, -0.94, 37.7], [-8.2, 3.18, 37.57], [-7.2, 1.05, 36.87], [-4.25, -0.9, 36.59], [-6.08, 3.12, 35.87], [-5.13, 1.06, 35.82], [-8.26, 3.35, 35.25], [-6.43, -0.74, 35.24], [-7.38, 1.39, 34.39], [-4.13, -1.27, 34.19], [-5.05, 0.89, 33.58], [-5.98, 2.99, 33.4], [-6.42, -0.77, 32.98], [-8.13, 3.13, 32.7], [-8.14, 0.55, 31.87], [-4.37, -0.86, 31.79]], "relaxed_positions_A": [[-5.69, 0.36, 8.27], [-7.35, 1.66, 7.48], [-5.92, 2.91, 8.82], [-4.05, -0.96, 9.11], [-8.26, 1.02, 9.56], [-9.69, 2.84, 10.32], [-5.57, -1.41, 10.91], [-6.97, 0.42, 11.53], [-5.58, 2.28, 12.15], [-6.98, 4.13, 12.78], [-2.79, -0.19, 13.4], [-9.76, 1.68, 14.03], [-8.36, 3.53, 14.64], [-4.17, 5.39, 15.26], [-5.58, 1.07, 15.89], [-6.97, 2.93, 16.5], [-5.58, 4.79, 17.13], [-9.77, 0.47, 17.75], [-8.36, 2.33, 18.37], [-4.18, 4.2, 19.01], [-5.58, -0.12, 19.62], [-6.96, 1.73, 20.24], [-5.58, 3.59, 20.86], [-4.18, -0.73, 21.47], [-8.36, 1.14, 22.1], [-9.77, 2.99, 22.73], [-5.58, -1.32, 23.35], [-6.97, 0.54, 23.98], [-5.58, 2.39, 24.59], [-6.96, 4.25, 25.21], [-2.79, -0.06, 25.83], [-9.73, 1.78, 26.44], [-8.34, 3.64, 27.11], [-1.46, -0.55, 27.72], [-5.45, 1.04, 28.17], [-6.75, 2.92, 28.81], [-2.96, -1.24, 29.53], [-9.8, 0.63, 30.15], [-6.43, 1.81, 31.16], [-3.82, 4.48, 30.84], [-14.05, -5.81, 8.27], [-1.77, 1.66, 7.48], [-14.28, -3.26, 8.82], [-15.2, -0.96, 9.11], [-2.69, 1.02, 9.56], [-4.12, 2.84, 10.32], [-2.78, 4.76, 10.91], [-1.4, 0.42, 11.53], [-13.94, -3.9, 12.15], [-15.34, -2.04, 12.78], [-13.94, -0.19, 13.4], [-4.18, 1.68, 14.03], [-2.79, 3.53, 14.64], [-12.53, -0.78, 15.26], [-13.94, -5.1, 15.89], [-1.39, 2.93, 16.5], [-13.94, -1.38, 17.13], [-4.19, 0.47, 17.75], [-2.79, 2.33, 18.37], [-12.54, -1.98, 19.01], [-2.79, 6.05, 19.62], [-1.38, 1.73, 20.24], [-13.94, -2.58, 20.86], [-15.33, -0.73, 21.47], [-2.79, 1.14, 22.1], [-4.19, 2.99, 22.73], [-2.79, 4.85, 23.35], [-1.39, 0.54, 23.98], [-13.94, -3.78, 24.59], [-15.32, -1.92, 25.21], [-13.94, -0.06, 25.83], [-4.13, 1.82, 26.38], [-2.93, 3.79, 26.99], [-12.72, -0.62, 27.84], [-13.92, -4.95, 28.47], [-1.44, 3.08, 28.72], [-14.19, -1.34, 29.82], [-4.14, 0.86, 30.2], [-1.64, 2.57, 31.07], [-11.99, -1.99, 30.92], [-11.27, 0.36, 8.27], [-12.92, 1.66, 7.48], [-8.7, -3.26, 8.82], [-9.63, -0.96, 9.11], [-13.84, 1.02, 9.56], [-12.48, -3.33, 10.32], [-11.14, -1.41, 10.91], [-12.55, 0.42, 11.53], [-11.15, 2.28, 12.15], [-9.77, -2.04, 12.78], [-8.36, -0.19, 13.4], [-12.54, -4.49, 14.03], [-11.15, -2.64, 14.64], [-6.96, -0.78, 15.26], [-11.15, 1.07, 15.89], [-9.76, -3.25, 16.5], [-8.36, -1.38, 17.13], [-15.34, 0.47, 17.75], [-11.15, -3.84, 18.37], [-6.97, -1.98, 19.01], [-11.15, -0.12, 19.62], [-12.53, 1.73, 20.24], [-8.36, -2.58, 20.86], [-9.76, -0.73, 21.47], [-13.94, 1.14, 22.1], [-12.56, -3.18, 22.73], [-11.15, -1.32, 23.35], [-12.54, 0.54, 23.98], [-11.15, 2.39, 24.59], [-9.75, -1.92, 25.21], [-8.36, -0.06, 25.83], [-12.58, -4.41, 26.48], [-11.38, -2.4, 26.97], [-6.97, -0.69, 27.74], [-11.21, 1.2, 28.24], [-9.68, -2.98, 28.58], [-8.39, -1.25, 29.7], [-12.57, -5.43, 30.47], [-9.17, -3.84, 30.74], [-5.97, -2.21, 30.76], [-8.58, -0.59, 42.97], [-9.51, 1.44, 42.82], [-9.85, -2.42, 42.46], [-11.7, 1.67, 42.19], [-10.76, -0.42, 41.73], [-7.73, -2.49, 41.5], [-9.57, 1.58, 40.6], [-8.62, -0.51, 40.66], [-11.78, 1.84, 40.0], [-9.92, -2.27, 40.05], [-10.88, -0.14, 39.3], [-7.59, -2.8, 39.02], [-8.56, -0.67, 38.36], [-9.49, 1.39, 38.2], [-9.84, -2.47, 37.75], [-11.69, 1.65, 37.62], [-10.74, -0.5, 36.94], [-7.73, -2.47, 36.64], [-9.56, 1.56, 35.87], [-8.63, -0.49, 36.0], [-11.78, 1.84, 35.35], [-9.93, -2.28, 35.31], [-10.95, -0.12, 34.54], [-7.59, -2.78, 34.26], [-8.64, -0.65, 33.83], [-9.56, 1.43, 33.36], [-9.85, -2.48, 33.06], [-11.74, 1.69, 32.94], [-10.58, -0.52, 32.1], [-7.94, -2.03, 31.9], [-12.07, -2.13, 42.97], [-12.99, -0.1, 42.82], [-13.34, -3.96, 42.46], [-15.18, 0.13, 42.19], [-14.24, -1.96, 41.73], [-11.22, -4.03, 41.5], [-13.06, 0.04, 40.6], [-12.11, -2.05, 40.66], [-15.26, 0.3, 40.0], [-13.41, -3.81, 40.05], [-14.37, -1.69, 39.3], [-11.07, -4.34, 39.02], [-12.04, -2.21, 38.36], [-12.97, -0.15, 38.2], [-13.32, -4.01, 37.75], [-15.18, 0.11, 37.62], [-14.21, -2.05, 36.94], [-11.25, -3.97, 36.64], [-13.08, 0.06, 35.95], [-12.14, -1.99, 35.84], [-15.27, 0.3, 35.32], [-13.41, -3.8, 35.31], [-14.35, -1.65, 34.53], [-11.1, -4.35, 34.28], [-12.0, -2.17, 33.6], [-12.94, -0.12, 33.25], [-13.34, -4.09, 33.09], [-15.11, 0.06, 32.86], [-13.97, -2.07, 32.17], [-11.36, -3.97, 31.9], [-1.61, 2.49, 42.97], [-2.54, 4.52, 42.82], [-2.88, 0.67, 42.46], [-4.73, 4.75, 42.19], [-3.79, 2.67, 41.73], [-0.76, 0.6, 41.5], [-2.6, 4.67, 40.6], [-1.66, 2.58, 40.66], [-4.81, 4.93, 40.0], [-2.96, 0.82, 40.05], [-3.92, 2.94, 39.3], [-0.62, 0.29, 39.02], [-1.59, 2.42, 38.36], [-2.52, 4.48, 38.2], [-2.87, 0.61, 37.75], [-4.72, 4.74, 37.62], [-3.73, 2.58, 36.92], [-0.81, 0.67, 36.63], [-2.61, 4.7, 35.94], [-1.69, 2.65, 35.75], [-4.82, 4.93, 35.34], [-2.93, 0.82, 35.22], [-3.9, 2.98, 34.5], [-0.62, 0.32, 34.25], [-1.61, 2.44, 33.44], [-2.48, 4.51, 33.45], [-2.86, 0.65, 32.91], [-4.72, 4.82, 32.93], [-4.06, 2.45, 32.03], [-0.64, 0.47, 31.83], [-5.1, 0.95, 42.97], [-6.02, 2.98, 42.82], [-6.37, -0.88, 42.46], [-8.21, 3.21, 42.19], [-7.27, 1.13, 41.73], [-4.25, -0.95, 41.5], [-6.09, 3.13, 40.6], [-5.14, 1.04, 40.66], [-8.29, 3.38, 40.0], [-6.44, -0.72, 40.05], [-7.4, 1.4, 39.3], [-4.11, -1.25, 39.02], [-5.07, 0.87, 38.36], [-6.0, 2.93, 38.2], [-6.35, -0.93, 37.75], [-8.21, 3.2, 37.62], [-7.22, 1.05, 36.91], [-4.27, -0.9, 36.61], [-6.09, 3.12, 35.9], [-5.14, 1.08, 35.86], [-8.29, 3.37, 35.3], [-6.44, -0.73, 35.25], [-7.39, 1.42, 34.42], [-4.13, -1.26, 34.22], [-5.04, 0.9, 33.65], [-5.98, 3.0, 33.37], [-6.45, -0.69, 32.96], [-8.15, 3.14, 32.75], [-8.2, 0.49, 31.83], [-4.41, -0.86, 31.84]], "largest_force_eV_per_A": 0.034}, "notes_on_the_results": {"warnings": ["The joined cell has rearranged, moving an atom of Al in CuAlSe₂ by 2.1 Å, and another search could end elsewhere.", "The crystals have begun to react or mix, and the values include that. These atoms have lost at least half of their shortest bonds to their own crystal, and are bonded to the other: 2 Se of CuAlSe₂ (from Al to Co).", "Co₂Si relaxed to a volume 6% under that of the measured structure from which it started."]}, "run_times": ["structure search with the learned potential PET-MAD and D3 (240 atoms): 778 s on 16 vCPUs (AMD EPYC).", "r²SCAN+rVV10 potentials and edges of a bulk crystal in our DFT code (8 atoms): 7 s on 16 vCPUs (AMD EPYC).", "HSE06 band edges of a bulk crystal in our DFT code (8 atoms): 10 s on 16 vCPUs (AMD EPYC).", "r²SCAN+rVV10 relaxation of a slab in our DFT code, 7 runs (120 to 240 atoms): 243 to 2,893 s each on 16 vCPUs (AMD EPYC, Intel Xeon).", "r²SCAN+rVV10 single point of a slab in our DFT code, 3 runs (240 atoms): 426 to 651 s each on 60 vCPUs (AMD EPYC, Intel Xeon).", "r²SCAN+rVV10 single point of a slab in our DFT code, 4 runs (120 atoms): 103 to 234 s each on 16 vCPUs (AMD EPYC, Intel Xeon)."]}